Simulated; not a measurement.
{"formula": "ScCo2Ga", "space_group": "Fm-3m", "property": "magnetic ground state among collinear orders", "method": {"name": "r²SCAN", "program": "dft", "known_error": "On metals of V to Ni other than oxides and halides in our tests, it told rightly whether a magnet has a net moment or is an antiferromagnet in 82 of 96, made strong magnets' net moments 14% too large on average, and gave moments to 13 of 22 that have no magnetic order. Its competing phases and elements may have used any of our builds. Put on one zero, their energies agreed within 0.13 meV per atom in nine of ten, but about one magnetic run in fifty ended in another state."}, "notes": ["The moments are spins alone, and a site's is that within a sphere whose radius is about 0.4 of its atom's shortest bond.", "r²SCAN puts the magnetic metals Cr, Fe and Co too low in energy beside many of their compounds, so one that has been made can seem unstable, most of all where that element is among its competing phases.", "Plain r²SCAN's moments in the antiferromagnetic metals that we tested were about right where the measured ones are large, but 1 to 2 μB too high where those are about 2 μB or less. Plain r²SCAN also gives moments, small or large, to many metals that have no magnetic order."], "caution": "Some of these results are doubtful; see the notes after them.", "structure": {"cell": {"a": 5.967}, "sites": [["Sc", "4a", 0, 0, 0], ["Co", "8c", 0.25, 0.25, 0.25], ["Ga", "4b", 0.5, 0.5, 0.5]], "relaxed_in": "r²SCAN", "starting_structure": "a calculated one from the Open Quantum Materials Database"}, "values": {"magnetic_order": "antiferromagnetic", "kind_of_order_is_decided_in_this_method": true, "net_moment_μB_per_formula_unit": 0.0, "site_moments_μB": {"Co": [1.01, -1.01]}, "list_of_orders": [{"order": "the ground state's order (spins opposed in 1/3 of the Co–Co pairs at 2.95 Å)", "energy_meV_per_magnetic_atom": -11.4}, {"order": "spins opposed in 2/3 of the Co–Co pairs at 2.95 Å (0.5 μB on Co)", "energy_meV_per_magnetic_atom": -2.0}, {"order": "spins opposed in all of the Co–Co pairs at 2.95 Å (0.5 μB on Co)", "energy_meV_per_magnetic_atom": -1.0}, {"order": "spins opposed in half of the Co–Co pairs at 2.95 Å (0.4 μB on Co)", "energy_meV_per_magnetic_atom": -0.4}, {"order": "no moments", "energy_meV_per_magnetic_atom": 0}]}, "measured": ["Measured: saturation moment per atom 0.125 μB (at 4.2 or 5 K)."], "ground_state": {"method": "r²SCAN", "program": "dft", "energy_above_hull_meV_per_atom": 39}, "notes_on_the_results": {"notes": ["By their coarse meshes of k-points, the list's energies can be several meV off.", "Spins are opposed in 1/3 of the Co–Co pairs at 2.98 Å and in 2/3 at 4.22 Å. The spins form alternating (100) layers, 3.0 Å apart.", "This is the lowest state found from eight collinear starts. The list's distances and energies, per Co, are from rougher runs with fewer k-points, on the structure relaxed from parallel spins. With the two compared states relaxed and with the full k-points, this state lies 23 meV per Co below the state without moments.", "In its magnetic order, a distortion strains the crystal by up to 1.5%, which is averaged out in the structure that is given."]}}